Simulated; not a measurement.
{"formula": "SrCaRh", "space_group": "Cmce", "property": "plasma frequency and Fermi velocity", "method": {"name": "r²SCAN", "program": "The DFT code and BoltzTraP2 26.3.1", "known_error": "In our tests on 28 metals, its plasma frequencies missed the measured ones by 13% in the median and were mostly too high, most of all in the magnets Fe and FeSn, at 1.7 and 2.6 times the measured."}, "notes": ["BoltzTraP2 interpolated the bands from 707 irreducible k-points. The sums over the Fermi surface are at 300 K, without spin–orbit coupling. The plasma frequency is Drude's, unscreened. All electrons are taken to have one mean free path λ, which isn't calculated. Correlations that make electrons heavier are left out.", "These are the figures of the magnetic order that is given, and can change much with that order."], "caution": "The crystal's structure or ground state is in some doubt; see the notes after the results.", "structure": {"cell": {"a": 7.011, "b": 13.687, "c": 7.632}, "sites": [["Sr", "8f", 0, 0.2012, 0.1155], ["Ca", "8e", 0.25, 0.468, 0.25], ["Rh", "8f", 0, 0.0947, 0.4685]], "relaxed_in": "r²SCAN", "starting_structure": "a calculated one from the Alexandria database"}, "values": {"plasma_frequency_eV": 2.15, "rms_fermi_velocity_1e5_m_per_s": 3.73, "resistivity_times_mean_free_path_1e-16_ohm_m2": 43.6, "lowest_plasma_frequency_eV": 1.96, "highest_plasma_frequency_eV": 2.41, "resistivity_times_mean_free_path_along_best_axis_1e-16_ohm_m2": 37.5, "resistivity_times_mean_free_path_along_worst_axis_1e-16_ohm_m2": 49.3, "spin_polarisation_of_current_percent": -13}, "ground_state": {"method": "r²SCAN", "program": "dft", "energy_above_hull_meV_per_atom": 53, "magnetic_order": "ferromagnetic"}, "notes_on_the_results": {"notes": ["The plasma frequency is 2.41 eV along c, 2.05 along a and 1.96 along b, with a root mean square of 2.15.", "The resistivity times λ is 37.5 × 10⁻¹⁶ Ω m² along c, 45.8 along b and 49.3 along a, with a harmonic mean of 43.6.", "The mean plasma frequency is 1.42 eV for the majority spin and 1.62 eV for the minority spin, which add in squares. In these sums the two spins have 0.10 and 0.29 states per eV and atom, with root-mean-square velocities of 4.77 and 3.27 × 10⁵ m/s. With one relaxation time, the current's spin polarisation is 13%, in favour of the minority spin.", "The remaining notes are on the crystal's structure and ground state.", "DFT often gives a metal weak moments that the real one lacks, so this one's may not be real."]}, "run_times": {"this_property": ["r²SCAN single point with band energies, 8 runs (12 atoms, 300 k-points, spin-polarised): from 53 s (bands at 51 k-points) to 2.6 min (bands at 320 k-points) on 16 vCPUs (Intel Xeon), summing to 12 min.", "BoltzTraP2, band interpolation and Boltzmann transport, 4 runs (12 atoms): from 3 s (12 bands, 51 irreducible k-points) to 8 s (15 bands, 707 irreducible k-points) on 4 vCPUs (AMD EPYC), summing to 22 s.", "Together these used 3.3 vCPU-hours."]}}